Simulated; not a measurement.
{"formula": "MoGaAl", "space_group": "P-1", "property": "Bader charges", "method": {"name": "r²SCAN, with Bader's analysis of the density", "program": "our DFT code", "known_error": "In our tests on over 100 crystals, our DFT code's and VASP's mean charges of an element differed by 0.01 e in the median, and by about 0.3 e at most, in perchlorates, where our DFT code's match a calculation with all the electrons."}, "notes": ["A Bader charge is not an oxidation state: in a salt it's usually smaller, and in an alloy it also counts how the atoms share the space.", "Our own script averages the atoms' charges, and gives any maximum of the density on a bond between two like atoms of a non-metal or metalloid to those atoms.", "Electrons between the atoms, as in an electride, count as an atom's unless the density has a maximum there."], "structure": {"cell": {"a": 4.776, "b": 4.905, "c": 4.979, "alpha": 63.91, "beta": 82.37, "gamma": 61.06}, "sites": [["Mo", "2i", 0.2085, 0.3957, 0.2173], ["Ga", "2i", 0.4514, 0.2854, 0.7408], ["Al", "2i", 0.1142, 0.9777, 0.7437]], "relaxed_in": "r²SCAN", "starting_structure": "a calculated one from the Alexandria database"}, "values": {"mean_charges_e": {"Mo": -0.87, "Ga": -0.28, "Al": 1.15}, "mean_basin_volumes_Å3": {"Mo": 20.7, "Ga": 15.3, "Al": 9.5}}, "ground_state": {"method": "r²SCAN", "program": "our DFT code", "energy_above_hull_meV_per_atom": 105, "magnetic_order": "none"}, "run_times": {"this_property": ["Our DFT code, r²SCAN single point with Bader charges (6 atoms, 1,100 k-points): 21 s on 16 vCPUs (Intel Xeon)."]}}